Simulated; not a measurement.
{"formula": "PdGeS3", "space_group": "C2/m", "property": "point defect", "of": {"defect": "interstitial Ge"}, "method": {"name": "HSE06 supercell at one k-point, with the atoms held where r²SCAN+rVV10 left them after a search in PBEsol, and corrected for its size", "program": "VASP 6.6.1, with our DFT code for the band gap and the permittivities, and pydefect 0.10.1 for the correction", "known_error": "This sort of defect wasn't checked systematically, but donors' levels deeper than 0.1 eV were 0.3 eV from measured ones on average, and anion vacancies' 0.5 eV."}, "notes": ["Charges from +4 to 0 were calculated, in a supercell of 50 atoms whose images lie 9.9 Å apart. There, at one mean-value k-point, away from Γ, VASP relaxed 34 defect structures with PBEsol, and then, with r²SCAN+rVV10, the best at each charge that the defect held. A relaxation stops, often at its first step in the second functional, once it is predicted to gain under 4 meV more in the first or 8 meV in the second, and that gain is counted. One that runs out of steps may have up to 50 meV left. The size correction (after Kumagai and Oba) uses a static permittivity of 5.9 to 11.2 by axis.", "Each charge's spin was chosen in PBEsol, at a k-point that splits degenerate levels, so a higher one may be the true one. Only its likeliest places were calculated, so a lower one may have been missed. Only the nearest neighbours are listed, so longer bonds may be left out.", "The remaining notes are on the crystal's structure and ground state.", "The gap in r²SCAN+rVV10 is typically 20 to 30% too narrow, by our tests."], "caution": "Some of these results are doubtful; see the notes after them.", "values": {"host_band_gap_eV": 2.23, "stable_charges": [2, 1, 0], "further_charges_may_be_stable": true, "transition_levels": [{"charges": "+2/+1", "above_valence_band_eV": 0.88, "below_conduction_band_eV": 1.34}, {"charges": "+1/0", "above_valence_band_eV": 1.02, "below_conduction_band_eV": 1.2}]}, "structure": {"cell": {"a": 14.185, "b": 3.462, "c": 9.102, "beta": 106.76}, "sites": [["Pd", "4i", 0.1137, 0, 0.4724], ["Ge", "4i", 0.4145, 0, 0.1917], ["S", "4i", 0.1289, 0, 0.9679], ["S", "4i", 0.3227, 0, 0.3543], ["S", "4i", 0.4221, 0, 0.7073]], "relaxed_in": "r²SCAN+rVV10", "starting_structure": "a calculated one from the Materials Project"}, "ground_state": {"method": "r²SCAN+rVV10", "program": "our DFT code", "energy_above_hull_meV_per_atom": 0, "magnetic_order": "none"}, "notes_on_the_results": {"notes": ["VASP then ran HSE06 on three of the defect's structures and on the perfect cell, with the atoms held. Those are the states that were stable in r²SCAN or might become so, and the hybrid hasn't tested any other charge. The valence-band top is the perfect cell's highest level, moved by r²SCAN's step from its k-point to the true top, and the gap of 2.2 eV is HSE06's by our DFT code.", "As the Fermi level rises through the gap, the defect's charge goes from +2 to +1, then 0. (+2/+1) lies 0.88 eV above the valence-band top and 1.34 eV below the conduction-band bottom. (+1/0) lies 1.02 eV above the valence-band top and 1.20 eV below the conduction-band bottom. No negative state was found to be stable in the gap.", "Counting from the valence-band top, the study from r²SCAN+rVV10's energies, in the same gap, has (+2/+1) at 0.64 eV; (+1/0) at 1.07 eV.", "At a charge of +2, it has 6 S at 2.62 to 2.72 Å. At a charge of +1, with one unpaired electron and 66% of the atoms' spin on two Pd and one Ge, it has 2 S at 2.35 Å and 2 Pd at 2.37 to 2.61 Å, and one Pd atom has moved 1.9 Å away from it. At a charge of 0, it has 4 S at 2.46 to 2.84 Å and 2 Pd at 2.49 to 2.70 Å, and one Pd atom has moved 2.1 Å away from it.", "No run was made at a negative charge, since the search stops where PBEsol shows no level of the defect's own for more electrons, so such a state isn't ruled out. At charges of +4, +2 and 0, nine of the structures began with this Ge exchanged with a nearby Pd, or in a further void, between cations. Low-lying results were relaxed at neighbouring charges too. The promising ones were relaxed with r²SCAN+rVV10 too, and were to count only where they lay over 0.05 eV below the best other structure. In VASP's runs with r²SCAN+rVV10, those led to a lower structure than the rest of the search did, by 1.08 eV at +1 and 1.59 eV at 0. At +1 and 0 this Ge has taken the place of one Pd, and lies 0.55 to 0.61 Å from that site. So the defect is there really Ge on Pd's site, with an interstitial Pd 2.37 to 2.49 Å away. At +1 that Pd has 4 S at 2.29 to 2.75 Å and 1 Ge at 2.37 Å. No barrier between the forms was calculated, so a higher one may persist, with other levels. Not every stable charge has that form, and a level between two forms holds only in equilibrium, since the atoms have to change places. Once this Ge has the site of one Pd, and that atom lies about 3.8 Å away or more, the two are taken as separate defects, and aren't counted here. Those may together cost less.", "The charge +1 is stable by only 0.07 eV, which is within this method's error, so it may not be stable at all."]}, "run_times": {"this_property": ["Our DFT code, r²SCAN single point, 2 runs (10 atoms): 12 s (60 k-points) and 22 s (225 k-points) on 4 vCPUs (AMD EPYC).", "Our DFT code, r²SCAN single point with band energies (10 atoms, 60 k-points, bands at 104 k-points): 7 s on 16 vCPUs (AMD EPYC).", "Our DFT code, r²SCAN single point with band energies, 3 runs (10 atoms): from 9 s (96 k-points, bands at 4 k-points) to 12 s (60 k-points, bands at 52 k-points) on 4 vCPUs (AMD EPYC), summing to 33 s.", "Our DFT code, HSE06 single point with band energies (10 atoms, 81 k-points, bands at 5 k-points): 1.8 min on 16 vCPUs (AMD EPYC).", "Our DFT code, r²SCAN DFPT Γ-point phonons, permittivity and Born charges with their ground state (10 atoms, 81 k-points, 192-point k-mesh for the density and further k-points of its own for the field's response): 65 s on 16 vCPUs (AMD EPYC).", "pydefect, finite-size charge corrections, 37 runs: 2 to 4 s each on 4 vCPUs, summing to 1.7 min.", "Its runs, timed or not, include those on the perfect crystal, and the semilocal search for the defect's structures."]}}